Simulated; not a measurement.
{"series": "Knocking Br, kicked with any ligands of its own, off a rearranged form of bare monoclinic HfO₂(001), along the normal, after a modification (O replaced by 2 Br)", "what_changes": "the coverage, and with it the site", "about": "These values are gathered from the members' own records, and the series may have further members that aren't given here. A pair of members is compared in the methods that have both. The methods disagree on it if two put it in opposite orders, each by more than any stated margin, and it's otherwise too close to tell if one is within that margin. Signs are counted likewise. A percentage is null where the mean size is within the margin. Agreement between methods doesn't show that they're right.", "quantities": [{"quantity": "the least kick that takes it off, in eV", "methods_and_checks": ["Molecular dynamics in r²SCAN in VASP, on few k-points, with each threshold found to within 3%. Where surfaces are compared, each has one site, chosen for its few bonds to the host, and beside a foreign atom if any is. It needn't be the easiest site. A group's atoms all get the same velocity, and the threshold for a recoil of just one of them could be quite different. A sample was searched again in other functionals. Three thresholds in r²SCAN were checked against electron-beam damage. A threshold's largest part is the energy to free an atom, which was checked by 24 elements' cohesive energies, without zero-point or spin–orbit terms. In r²SCAN those are a mean of 0.36 eV (6%) off, and the differences between elements 0.51 eV (25%), of which 94% have the right sign. The three thresholds meet the marks that were set beforehand, and those differences miss theirs, of 20%. Neither check has a surface of this sort, so it's unchecked."], "members": [{"member": "1 in the cell, or 0.9 per nm²: Br from atom 96, with 1 bond to Hf", "note": "Its own record lists doubts.", "r²SCAN": 5.92}, {"member": "3 in the cell, or 2.8 per nm²: Br from atom 96, with 1 bond to Hf", "note": "Its own record lists doubts.", "r²SCAN": 5.58}]}, {"quantity": "the frozen removal energy, in eV", "methods_and_checks": ["In VASP, on few k-points. The energy to take the kicked atoms far away with every atom frozen, theirs and the slab's, as single points on the r²SCAN structure. The slab and the free atoms are each neutral, and each the lowest that a few starting spins led to. The other methods start from r²SCAN's electronic states, and only rVV10 has long-range dispersion. Nothing relaxes, so it's more than a desorption energy. It can't be measured."], "members": [{"member": "1 in the cell, or 0.9 per nm²: Br from atom 96, with 1 bond to Hf", "note": "Its own record lists doubts.", "r²SCAN": 5.09, "r²SCAN+rVV10": 5.25, "PBEsol": 5.13, "RPBE": 4.52, "HSE06": 4.93}, {"member": "3 in the cell, or 2.8 per nm²: Br from atom 96, with 1 bond to Hf", "note": "Its own record lists doubts.", "r²SCAN": 5.02, "r²SCAN+rVV10": 5.13, "PBEsol": 5.12, "RPBE": 4.61, "HSE06": 4.9}], "agreement": {"margin": 0.1, "all methods": {"on_each_member's_sign": {"agree": 2, "disagree": 0}, "on_each_pair's_order": {"agree": 0, "disagree": 0, "too_close_to_tell": 1}}, "r²SCAN+rVV10 against r²SCAN": {"on_each_member's_sign": {"agree": 2, "disagree": 0}, "on_each_pair's_order": {"agree": 0, "disagree": 0, "too_close_to_tell": 1}, "mean_difference": 0.135, "mean_absolute_difference_as_percent_of_the_mean_size": 2.7, "mean_absolute_difference_in_changes_between_members_as_percent_of_their_mean_size": null}, "PBEsol against r²SCAN": {"on_each_member's_sign": {"agree": 2, "disagree": 0}, "on_each_pair's_order": {"agree": 0, "disagree": 0, "too_close_to_tell": 1}, "mean_difference": 0.07, "mean_absolute_difference_as_percent_of_the_mean_size": 1.4, "mean_absolute_difference_in_changes_between_members_as_percent_of_their_mean_size": null}, "RPBE against r²SCAN": {"on_each_member's_sign": {"agree": 2, "disagree": 0}, "on_each_pair's_order": {"agree": 0, "disagree": 0, "too_close_to_tell": 1}, "mean_difference": -0.49, "mean_absolute_difference_as_percent_of_the_mean_size": 9.7, "mean_absolute_difference_in_changes_between_members_as_percent_of_their_mean_size": null}, "HSE06 against r²SCAN": {"on_each_member's_sign": {"agree": 2, "disagree": 0}, "on_each_pair's_order": {"agree": 0, "disagree": 0, "too_close_to_tell": 1}, "mean_difference": -0.14, "mean_absolute_difference_as_percent_of_the_mean_size": 2.8, "mean_absolute_difference_in_changes_between_members_as_percent_of_their_mean_size": null}}}]}